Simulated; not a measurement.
{"formula": "CaAu8In3", "space_group": "R3m", "property": "Mössbauer parameters", "of": {"nucleus": "197Au"}, "method": {"name": "r²SCAN", "program": "dft", "known_error": "Those of linear gold(I) were 11 to 38% too small, and those of square-planar gold(III) up to 1.9 mm/s off, most of all where the measured one is near zero."}, "notes": ["Spin–orbit coupling is left out, which can move the gradients at and beside Au and In. In our tests it moved some heavy elements' by next to nothing, and Bi's in Bi₂Se₃ by over half."], "values": {"sites": {"Au1": {"isomer_shift_mm_per_s": null, "quadrupole_splitting_mm_per_s": -2.69, "Vzz_1e21_V_per_m2": -25.4, "asymmetry": 0, "Vzz_axis": "along c"}, "Au2": {"isomer_shift_mm_per_s": null, "quadrupole_splitting_mm_per_s": -2.91, "Vzz_1e21_V_per_m2": -27.4, "asymmetry": 0, "Vzz_axis": "along c"}, "Au3": {"isomer_shift_mm_per_s": null, "quadrupole_splitting_mm_per_s": -2.84, "Vzz_1e21_V_per_m2": -26.6, "asymmetry": 0.21, "Vzz_axis": "at 35° to its shortest bond (to Au)"}, "Au4": {"isomer_shift_mm_per_s": null, "quadrupole_splitting_mm_per_s": -2.78, "Vzz_1e21_V_per_m2": -26.2, "asymmetry": 0.06, "Vzz_axis": "at 33° to its shortest bond (to Au)"}}}, "structure": {"cell": {"a": 5.539, "c": 27.752}, "sites": [["Ca", "3a", 0, 0, 0], ["Au", "3a", 0, 0, 0.1879], ["Au", "3a", 0, 0, 0.6875], ["Au", "9b", 0.1657, 0.8343, 0.2724], ["Au", "9b", 0.1672, 0.8328, 0.7702], ["In", "3a", 0, 0, 0.3864], ["In", "3a", 0, 0, 0.5066], ["In", "3a", 0, 0, 0.8714]], "relaxed_in": "r²SCAN", "starting_structure": "a calculated one from the Alexandria database"}, "ground_state": {"method": "r²SCAN", "program": "dft", "energy_above_hull_meV_per_atom": 115, "magnetic_order": "none"}, "notes_on_the_results": {"notes": ["The parameters are for atoms at rest. Velocities are for the γ ray of 77.3 keV. The splitting has the sign of eQVzz, for the ground level's tabulated quadrupole moment Q of +547 mb (Stone, IAEA, INDC(NDS)-0833, 2021). A site's number counts its element's sites in the structure's order.", "At Au1 the isomer shift comes out as +0.61 mm/s.", "At Au2 the isomer shift comes out as +1.24 mm/s.", "At Au3 the isomer shift comes out as +1.35 mm/s.", "At Au4 the isomer shift comes out as +0.83 mm/s.", "By Löwdin's projections in the DFT code, Au2's d orbitals hold 9.72 electrons, and dxy + dx²−y² − (dxz + dyz)/2 − dz² is +0.03, with z along the axis of Vzz; Au3's d orbitals hold 9.71 electrons, and dxy + dx²−y² − (dxz + dyz)/2 − dz² is +0.03, with z along the axis of Vzz; Au4's d orbitals hold 9.71 electrons, and dxy + dx²−y² − (dxz + dyz)/2 − dz² is +0.02, with z along the axis of Vzz. These counts move charge from anions to cations, so they compare only between sites with like neighbours, and to about 0.03 electron. A positive imbalance makes Vzz more positive, but uneven p orbitals, which aren't counted, often outweigh it.", "The isomer shift is against a source in Pt, from the density at the nucleus by a straight line that is fitted to the measured shifts of 12 sites. It misses those by nearly a fifth of their range, so the shift isn't given as a value."]}, "run_times": {"this_property": ["r²SCAN single point with electric field gradients (12 atoms, 864 k-points): 86 s on 4 vCPUs (Intel Xeon).", "r²SCAN single point with electric field gradients on a coarser k-mesh as a check (12 atoms, 392 k-points): 64 s on 4 vCPUs (Intel Xeon).", "r²SCAN single point (12 atoms, 392 k-points): 33 s on 4 vCPUs (AMD EPYC).", "Together these used 12 vCPU-minutes."]}}